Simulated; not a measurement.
{"series": "S between two crystals of Ir(111)", "what_changes": "its amount", "about": "These values are gathered from the members' own records, and the series may have further members that aren't given here. A pair of members is compared in the methods that have both. The methods disagree on it if two put it in opposite orders, each by more than any stated margin, and it's otherwise too close to tell if one is within that margin. Signs are counted likewise. A percentage is null where the mean size is within the margin. Agreement between methods doesn't show that they're right.", "quantities": [{"quantity": "the specific resistance at 300 K, in fΩ m²", "methods_and_checks": ["Landauer transmission at zero bias between perfect leads, by plane-wave DFT, with every method on one structure. The value is 1/G − (1/G₁ + 1/G₂)/2, where G₁ and G₂ are the ballistic conductances of the two leads alone. A join with foreign atoms is in the lowest form that was found with the conductors' faces free to rearrange, and not as a process would leave it. Leads of one conductor are aligned or twinned, so their clean join has no ordinary grain boundary and little or no resistance, whereas two conductors' has its own. Its values can differ twofold between nearly tied forms, or between repeats. This method missed its lab check. On sharp joins of 27 pairs of elemental metals, the main method differed from the resistances measured in cold, mostly sputtered multilayers by a factor of 1.8 on average, with 16 too high, and several off by over threefold. A magnet counted by a quarter of the sum of its two spins' resistances. Without the 4 pairs that mix most in those samples the mean factor was 1.6. Where two pairs' measurements differ by over 75%, it ordered them rightly 83% of the time. Through a layer of h-BN it was many orders of magnitude under the one measurement, whose transferred sheet may not have been in clean contact. We found no usable measurement for a conducting liner, a residue or a compound's join."], "members": [{"member": "about 3 S atoms per nm²", "note": "It has 3.5 per nm². From the bottom up, the repeat's layers of atoms around the S are 9 Ir / 6 Ir + 2 S / 9 Ir, with 2.2 and 2.2 Å between their mean heights. The plane there that the fewest bonds between the leads' atoms cross has 67% as many as in the lower crystal, counting a bond as fading from 2.8 to 3.13 Å. Other forms, in r²SCAN: 0.31 (0.02 J/m² higher) and 0.315 (0.04 J/m² higher).", "r²SCAN": 0.493, "PBEsol": 0.481, "LAK": 0.514, "PBEsol+SOC": 0.535}, {"member": "about 7.5 S atoms per nm²", "note": "It has 6.9 per nm². From the bottom up, the repeat's layers of atoms around the S are 9 Ir / 4 Ir + 4 S / 9 Ir, with 2.3 and 2.3 Å between their mean heights. The plane there that the fewest bonds between the leads' atoms cross has 39% as many as in the lower crystal, counting a bond as fading from 2.8 to 3.13 Å. Other forms, in r²SCAN: 0.835 (0.05 J/m² higher) and 0.794 (0.07 J/m² higher).", "r²SCAN": 0.677, "PBEsol": 0.643, "LAK": 0.719, "PBEsol+SOC": 0.696}, {"member": "about 12 S atoms per nm²", "note": "It has 12.1 per nm². From the bottom up, the repeat's layers of atoms around the S are 9 Ir / 9 Ir / 7 S (over 0.7 Å) / 9 Ir / 9 Ir, with 2.3, 2.0, 1.9 and 2.3 Å between their mean heights. One plane there is crossed by no bond of under 3.13 Å between the leads' atoms. Other forms, in r²SCAN: 1.16 (0.03 J/m² higher) and 1.12 (0.05 J/m² higher).", "r²SCAN": 0.873, "PBEsol": 0.832, "LAK": 0.913, "PBEsol+SOC": 0.878}], "agreement": {"margin": 0.02, "all methods": {"on_each_member's_sign": {"agree": 3, "disagree": 0}, "on_each_pair's_order": {"agree": 3, "disagree": 0}}, "PBEsol against r²SCAN": {"on_each_member's_sign": {"agree": 3, "disagree": 0}, "on_each_pair's_order": {"agree": 3, "disagree": 0}, "mean_difference": -0.029, "mean_absolute_difference_as_percent_of_the_mean_size": 4.3, "mean_absolute_difference_in_changes_between_members_as_percent_of_their_mean_size": 7.6}, "LAK against r²SCAN": {"on_each_member's_sign": {"agree": 3, "disagree": 0}, "on_each_pair's_order": {"agree": 3, "disagree": 0}, "mean_difference": 0.0343, "mean_absolute_difference_as_percent_of_the_mean_size": 5.0, "mean_absolute_difference_in_changes_between_members_as_percent_of_their_mean_size": 5.5}, "PBEsol+SOC against r²SCAN": {"on_each_member's_sign": {"agree": 3, "disagree": 0}, "on_each_pair's_order": {"agree": 3, "disagree": 0}, "mean_difference": 0.022, "mean_absolute_difference_as_percent_of_the_mean_size": 3.2, "mean_absolute_difference_in_changes_between_members_as_percent_of_their_mean_size": 9.7}}}, {"quantity": "the least work of separation that was found, with the foreign atoms free to take either face, in J/m²", "methods_and_checks": ["Plane-wave DFT, at 0 K, with the other methods as single points. A join with foreign atoms is in the lowest form that was found with the conductors' faces free to rearrange, and not as a process would leave it. Leads of one conductor are aligned or twinned, so their clean join has no ordinary grain boundary and little or no resistance, whereas two conductors' has its own. Its values can differ twofold between nearly tied forms, or between repeats. The work of separation is the least that was found for a cut at the join, with the foreign atoms free to take any place on either face, so a fast crack may need more. The leads' atoms only relax after each such move, though that can rebuild a face. None comes from or goes to the bulk on parting, so the faces keep any vacancies of the join. Works of adhesion missed our lab check, on 12 similar pairs, nearly all with Cu. Clean cells at 0 K differed from the measurements, most of which were made hot, by 99% of their size on average (10 too high)."], "members": [{"member": "about 3 S atoms per nm²", "note": "It has 3.5 per nm². From the bottom up, the repeat's layers of atoms around the S are 9 Ir / 6 Ir + 2 S / 9 Ir, with 2.2 and 2.2 Å between their mean heights. The plane there that the fewest bonds between the leads' atoms cross has 67% as many as in the lower crystal, counting a bond as fading from 2.8 to 3.13 Å. On parting, 2 Ir of the leads moved by over 1 Å (up to 2.7), and the work includes whatever that rebuilding gains.", "r²SCAN": 3.39, "PBEsol": 3.77, "RPBE": 2.56}, {"member": "about 7.5 S atoms per nm²", "note": "It has 6.9 per nm². From the bottom up, the repeat's layers of atoms around the S are 9 Ir / 4 Ir + 4 S / 9 Ir, with 2.3 and 2.3 Å between their mean heights. The plane there that the fewest bonds between the leads' atoms cross has 39% as many as in the lower crystal, counting a bond as fading from 2.8 to 3.13 Å. On parting, 1 Ir of the leads moved by over 1 Å (up to 1.0), and the work includes whatever that rebuilding gains.", "r²SCAN": 2.34, "PBEsol": 2.69, "RPBE": 1.58}, {"member": "about 12 S atoms per nm²", "note": "It has 12.1 per nm². From the bottom up, the repeat's layers of atoms around the S are 9 Ir / 9 Ir / 7 S (over 0.7 Å) / 9 Ir / 9 Ir, with 2.3, 2.0, 1.9 and 2.3 Å between their mean heights. One plane there is crossed by no bond of under 3.13 Å between the leads' atoms. A small or negative work, as in r²SCAN and RPBE, is unsure, since these methods have no long-range dispersion and only r²SCAN relaxed the gap. A negative one can mean that the rearranged halves lie lower, or that the faces repel at that gap in that method.", "r²SCAN": -0.09, "PBEsol": 0.3, "RPBE": -0.66}], "agreement": {"margin": 0.05, "all methods": {"on_each_member's_sign": {"agree": 2, "disagree": 1}, "on_each_pair's_order": {"agree": 3, "disagree": 0}}, "PBEsol against r²SCAN": {"on_each_member's_sign": {"agree": 2, "disagree": 1}, "on_each_pair's_order": {"agree": 3, "disagree": 0}, "mean_difference": 0.373, "mean_absolute_difference_as_percent_of_the_mean_size": 19.2, "mean_absolute_difference_in_changes_between_members_as_percent_of_their_mean_size": 1.1}, "RPBE against r²SCAN": {"on_each_member's_sign": {"agree": 3, "disagree": 0}, "on_each_pair's_order": {"agree": 3, "disagree": 0}, "mean_difference": -0.72, "mean_absolute_difference_as_percent_of_the_mean_size": 37.1, "mean_absolute_difference_in_changes_between_members_as_percent_of_their_mean_size": 7.5}}}]}